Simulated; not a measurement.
{"formula": "Al2CS", "space_group": "P-4m2", "property": "point defect", "of": {"defect": "Er on Al's site"}, "method": {"name": "r²SCAN supercell at one k-point, searched from several starting structures in PBEsol, corrected for its size, and set against HSE06's band edges, with the 4f electrons of Er held in the core, as many as Er³⁺ has", "program": "VASP 6.6.1, with our DFT code for the band edges and the permittivity, and pydefect 0.10.1 for the correction", "known_error": "This sort of defect wasn't checked systematically, but donors' levels deeper than 0.1 eV were 0.4 eV from measured ones on average, and anion vacancies' 0.6 eV; any level at which the 4f shell of Er gains or loses an electron is missing, and so is any charge that needs one; formation energies were 0.5 eV off for Schottky and Frenkel pairs, nearly all in halides, and a like calculation of neutral oxygen vacancies was 0.8 eV off."}, "notes": ["Charges from +2 to −2 were calculated, in a supercell of 64 atoms whose images lie 10.3 Å apart. There, at one mean-value k-point, away from Γ, VASP relaxed 16 defect structures with PBEsol, and then, with r²SCAN, the best at each charge that the defect held. A relaxation stops, often at its first step in the second functional, once it is predicted to gain under 4 meV more in the first or 8 meV in the second, and that gain is counted. One that runs out of steps may have up to 50 meV left. The size correction (after Kumagai and Oba) uses a static permittivity of 9.4 to 11.0 by axis.", "Aligned by the mean electrostatic potential, HSE06's valence-band top lies 0.46 eV below r²SCAN's, and its conduction-band bottom 0.08 eV below r²SCAN's, whose gap is 0.80 eV with the supercell's settings. Unless it is said below, a deep level stays put while those edges move, so its depth changes by that edge's shift."], "caution": "Some of these results are doubtful; see the notes after them.", "values": {"host_band_gap_eV": 1.19, "stable_charges": [2, 1, 0], "transition_levels": [{"charges": "+2/+1", "above_valence_band_eV": 0.1, "below_conduction_band_eV": 1.08}, {"charges": "+1/0", "above_valence_band_eV": 0.71, "below_conduction_band_eV": 0.47}], "formation_energy_with_fermi_level_at_valence_band_top_eV": {"+2": 1.92, "+1": 2.02, "0": 2.73}, "formation_energy_with_fermi_level_in_mid_gap_eV": 2.61, "growth_for_these_energies": {"favours_the_defect": "most", "chemical_potentials_from_elements_at_0_K_eV": {"Er": -2.61, "Al": 0.0}, "in_equilibrium_with": ["the phases into which the crystal would decompose, in its place", "solid Al₄C₃ from the Materials Project", "solid Al₄CS₄ from our own calculations", "solid Er₂S₃ (structure by analogy)"]}, "unpaired_electrons_outside_4f_shells": {"+2": 0, "+1": 1, "0": 0}, "capture_of_a_carrier": {"charge_before": 0, "captures": "hole", "zero_phonon_line_eV": 0.71, "relaxation_energy_eV": 0.39, "mean_phonon_energy_meV": 40, "huang_rhys_factor": 9.7, "classical_barrier_to_nonradiative_capture_eV": 0.06, "emission_peak_if_radiative_eV": null, "emission_width_at_300_K_eV": null}}, "structure": {"cell": {"a": 3.443, "c": 5.131}, "sites": [["Al", "2g", 0, 0.5, 0.1885], ["C", "1a", 0, 0, 0], ["S", "1c", 0.5, 0.5, 0.5]], "relaxed_in": "r²SCAN", "starting_structure": "a calculated one from the Open Quantum Materials Database"}, "ground_state": {"method": "r²SCAN", "program": "our DFT code", "energy_above_hull_meV_per_atom": 48, "magnetic_order": "none"}, "notes_on_the_results": {"notes": ["At a charge of 0, it has 2 C at 2.24 Å and 2 S at 2.53 Å, where Al had 2 C at 1.97 Å and 2 S at 2.35 Å. At a charge of +1, with one unpaired electron and 81% of the atoms' spin on one Er and two C, it has 2 C at 2.23 Å and 2 S at 2.55 Å, where Al had 2 C at 1.97 Å and 2 S at 2.35 Å. At a charge of +2, it has 2 C at 2.21 Å and 2 S at 2.62 Å, where Al had 2 C at 1.97 Å and 2 S at 2.35 Å, and lies 0.3 Å off the site.", "These energies put the crystal 25 meV per atom above its competing phases of other formulas, which is within the functional's error, so it is taken as level with them, which narrows the chemical potentials' range or fixes them.", "At a charge of 0 the defect can capture a hole from the valence-band top, which frees 0.71 eV. The atoms then move, by 3.3 amu^½ Å in mass-weighted distance, and give 0.39 eV to phonons, so the emission peaks at 0.32 eV. Of that relaxation, 0.08 eV is the correction for the cell's size, mostly for the ions' polarisation beyond it. The motion and its forces are only those within the cell. By the forces that set off that motion, the phonons' mean energy is 40 meV, and so the Huang–Rhys factor is 9.7. That makes the band 0.30 eV wide at half its height in the cold, and 0.37 eV at 300 K. The two states' parabolas cross 0.06 eV up, which is the classical barrier to capture without light. Any error in HSE06's gap passes into these energies. Stiff modes rule the phonons' mean energy, so the Huang–Rhys factor is a lower bound. This isn't the light of a transition within Er's own d or f shells, which wasn't calculated. By these energies so much of what the capture frees goes to phonons that it would hardly give light, so its peak and width are only for information. In our tests in GaN, this method's emission peaks were 0.15 to 0.9 eV too low.", "The 4f electrons of Er are held in the core, so any band edge, level or trapping that they would bring is left out. That near the valence-band top, and at so high a charge, (+2/+1) may not lie in the gap at all, given the error of the correction for the cell's size.", "The level (+2/+1) lies inside r²SCAN's own valence band, and would leave the gap if it moved with that edge to HSE06's. An electron that might trap itself beside it wasn't sought. This Er has no valence electron left to give once the defect's charge is 0, so at +2 the further holes are on the host's atoms. Only the nearest neighbours are listed, so longer bonds may be left out.", "The remaining notes are on the crystal's structure and ground state.", "The crystal lies 48 meV per atom above another structure of this formula, one from OQMD in space group I-42d.", "At its size, the gap in r²SCAN is typically 20 to 40% too narrow, by our tests, and can be under half the real one."]}, "run_times": {"this_property": ["Our DFT code, r²SCAN single point (4 atoms, 150 k-points): 5 s on 4 vCPUs (Intel Xeon).", "Our DFT code, HSE06 single point with band energies (4 atoms, 256 k-points, bands at 1 k-point): 13 s on 16 vCPUs (Intel Xeon).", "Our DFT code, r²SCAN single point with band energies (4 atoms, 432 k-points, bands at 4 k-points): 8 s on 4 vCPUs (Intel Xeon).", "Our DFT code, r²SCAN DFPT Γ-point phonons, permittivity and Born charges with their ground state (4 atoms, 256 k-points, further k-points of its own for the field's response): 20 s on 4 vCPUs (AMD EPYC).", "pydefect, finite-size charge corrections, 23 runs: 2 to 3 s each on 4 vCPUs, summing to 57 s.", "Its runs, timed or not, include those on the perfect crystal, and any on an element, but not those behind its hull of competing phases."]}}